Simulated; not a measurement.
{"material": "amorphous Al₀.₉Si₀.₁O₁.₅₅ on SiGe", "family": "amorphous insulators on silicon, germanium and other cubic channels", "design": {"channel": "SiGe", "host": "Al", "guest": "Si", "share": 0.1, "nitrogen": 0}, "what": "one periodic stack of amorphous Al₀.₉Si₀.₁O₁.₅₅ and SiGe(001), with two interfaces", "formula": "Al50Ge44O103Si50", "method": "A stack is periodic, with two abrupt interfaces on SiGe(001), and has no native oxide, interlayer, hydrogen or fixed charge. The insulator has just enough extra anions to take the electrons of the faces' cut bonds. The channel is an unstrained, ordered cell of eight atoms, and not a random alloy. The insulator was melted and quenched between the faces by the learned potential PET-MAD, with every mass set to 25 u, under restraints that keep the channel whole, its back bonds free of anions, the anions apart and the film unpolarised. Then r²SCAN relaxed it for up to about eight steps at one k-point, with the channel's inner planes held, and lined up the two sides by the potentials at their atoms. The insulator's edges are medians over 6 cells of the glass alone, which PET-MAD quenched and r²SCAN relaxed. They are from PBE0 with 1/ε∞ of exact exchange, in one snapshot of PET-MAD's zero-point and 300 K vibrations. The channel's edges are HSE06's at r²SCAN's lattice, with the valence edge raised as spin–orbit coupling raises r²SCAN's. The code is our DFT code, but for the channel's lattice and spin–orbit shift and the glass's ε∞, which are VASP's.", "check_against_measurements": {"summary": "This method failed its check, against internal photoemission from one group on 12 channels and photoemission from seven groups on silicon. Between channels, a change in the insulator's conduction edge over the channel's valence edge was 0.68 eV off (root mean square), where 0.5 was allowed and predicting no change gives 0.70. A change of insulator was 0.69 eV off for electrons, against 0.64, and 0.87 for holes, against 0.92. Without silica, both were about twice as far off as predicting no change. Against internal photoemission, the conduction edges of insulators other than silica lay 0.5 eV too low on silicon, on average, and 0.5 eV too high on germanium. Barriers for holes were 0.7 eV too high on average, and Al₂O₃'s and HfO₂'s on silicon 0.9 to 2.3 eV too high. Nine of the alloy channels weren't compared, SiGe among them. The channel's gap, which the barrier for electrons subtracts, is unchecked, as are the density, the permittivity and the bonds.", "properties": {}}, "caveats": ["The potential feels no long-range field, and it sets where the ions near the interface end up, and so the interface's dipole. Melting eight pairs again in r²SCAN moved their mean barriers by up to 0.7 eV, and the standard errors leave that out.", "A stack has a gap if r²SCAN gives it over 0.3 eV at its one k-point. The others are averaged in, and the mean is unsound if they are the majority.", "By our own rule, a cell is partly crystallised if its cations' strongest Bragg peak is over half a perfect crystal's. Glassy ones have 0.15 to 0.4 of it, and some lie between.", "The hybrid's gaps of these glasses can miss those of real films by about 2 eV either way. Silica's is 9.9 eV against a measured 8.9 (Afanas'ev and Stesmans, 2000)."], "this_stack": {"electron_barrier_ev": 2.252, "hole_barrier_ev": 4.367, "r2scan_gap_at_one_k_point_ev": 1.092}, "mean_of_all_stacks": {"electron_barrier_ev": 2.174, "hole_barrier_ev": 4.445, "percent_with_a_gap": 80.0}, "partly_crystallised": false, "strongest_bragg_peak_of_the_cations": 0.164, "mean_atom_of_the_channel_faces": {"bonds_to_insulator_anions": 2.0, "bonds_to_insulator_cations": 0.0, "bonds_along_the_face": 0.0, "share_with_under_four_bonds": 0.0}, "largest_force_left_ev_angstrom": 0.064, "quench_ps": 13.8, "structure_from_learned_potential": {"lattice_angstrom": [[11.106, 0.0, 0.0], [0.0, 11.106, 0.0], [0.0, 0.0, 32.211]], "sites_fractional": [["Si", 0.9756, 0.9683, 0.4341], ["Ge", 0.2705, 0.2695, 0.4343], ["Si", 0.0085, 0.5277, 0.4268], ["Ge", 0.22, 0.7317, 0.4246], ["Si", 0.5331, 0.0209, 0.4365], ["Ge", 0.7467, 0.2429, 0.4364], ["Si", 0.4623, 0.5032, 0.4311], ["Ge", 0.7596, 0.7667, 0.4255], ["Si", 0.1157, 0.375, 0.3907], ["Ge", 0.3835, 0.121, 0.3923], ["Si", 0.1091, 0.8777, 0.3863], ["Ge", 0.3673, 0.6264, 0.3825], ["Si", 0.6205, 0.3864, 0.3951], ["Ge", 0.8838, 0.1243, 0.3918], ["Si", 0.6158, 0.8809, 0.3882], ["Ge", 0.8756, 0.6292, 0.3832], ["Si", 0.0024, 0.2473, 0.3466], ["Ge", 0.248, 0.0015, 0.3473], ["Si", 0.0024, 0.7508, 0.3421], ["Ge", 0.241, 0.4931, 0.3438], ["Si", 0.5059, 0.2534, 0.3482], ["Ge", 0.748, 0.0057, 0.3463], ["Si", 0.501, 0.7517, 0.3448], ["Ge", 0.7423, 0.4974, 0.346], ["Si", 0.1223, 0.125, 0.3017], ["Ge", 0.3778, 0.375, 0.3017], ["Si", 0.1223, 0.625, 0.3017], ["Ge", 0.3778, 0.875, 0.3017], ["Si", 0.6223, 0.125, 0.3017], ["Ge", 0.8778, 0.375, 0.3017], ["Si", 0.6223, 0.625, 0.3017], ["Ge", 0.8778, 0.875, 0.3017], ["Si", 0.0027, 0.0, 0.2586], ["Ge", 0.2472, 0.25, 0.2586], ["Si", 0.0027, 0.5, 0.2586], ["Ge", 0.2472, 0.75, 0.2586], ["Si", 0.5027, 0.0, 0.2586], ["Ge", 0.7472, 0.25, 0.2586], ["Si", 0.5027, 0.5, 0.2586], ["Ge", 0.7472, 0.75, 0.2586], ["Si", 0.1223, 0.375, 0.2155], ["Ge", 0.3778, 0.125, 0.2155], ["Si", 0.1223, 0.875, 0.2155], ["Ge", 0.3778, 0.625, 0.2155], ["Si", 0.6223, 0.375, 0.2155], ["Ge", 0.8778, 0.125, 0.2155], ["Si", 0.6223, 0.875, 0.2155], ["Ge", 0.8778, 0.625, 0.2155], ["Si", 0.0027, 0.25, 0.1724], ["Ge", 0.2472, 0.0, 0.1724], ["Si", 0.0027, 0.75, 0.1724], ["Ge", 0.2472, 0.5, 0.1724], ["Si", 0.5027, 0.25, 0.1724], ["Ge", 0.7472, 0.0, 0.1724], ["Si", 0.5027, 0.75, 0.1724], ["Ge", 0.7472, 0.5, 0.1724], ["Si", 0.1223, 0.125, 0.1293], ["Ge", 0.3778, 0.375, 0.1293], ["Si", 0.1223, 0.625, 0.1293], ["Ge", 0.3778, 0.875, 0.1293], ["Si", 0.6223, 0.125, 0.1293], ["Ge", 0.8778, 0.375, 0.1293], ["Si", 0.6223, 0.625, 0.1293], ["Ge", 0.8778, 0.875, 0.1293], ["Si", 0.0052, 0.9963, 0.084], ["Ge", 0.2516, 0.2514, 0.0863], ["Si", 0.0046, 0.4996, 0.0857], ["Ge", 0.2512, 0.7481, 0.0834], ["Si", 0.4977, 0.0046, 0.0874], ["Ge", 0.7529, 0.2486, 0.0845], ["Si", 0.5041, 0.499, 0.0843], ["Ge", 0.7517, 0.7512, 0.088], ["Si", 0.1284, 0.3745, 0.0429], ["Ge", 0.3907, 0.1386, 0.0419], ["Si", 0.1232, 0.8695, 0.0386], ["Ge", 0.389, 0.6287, 0.0388], ["Si", 0.6344, 0.3815, 0.041], ["Ge", 0.8896, 0.129, 0.0399], ["Si", 0.6196, 0.8766, 0.049], ["Ge", 0.8952, 0.6425, 0.0449], ["Si", 0.0328, 0.2391, 0.9967], ["Ge", 0.2349, 0.0302, 0.0038], ["Si", 0.0337, 0.7204, 0.9915], ["Ge", 0.244, 0.5088, 0.9975], ["Si", 0.5393, 0.2417, 0.9965], ["Ge", 0.7363, 0.0045, 0.0053], ["Si", 0.5392, 0.7409, 0.0004], ["Ge", 0.749, 0.5392, 0.004], ["O", 0.2881, 0.7676, 0.6859], ["O", 0.9333, 0.5577, 0.6712], ["O", 0.2107, 0.0057, 0.5305], ["O", 0.8863, 0.9522, 0.5256], ["Al", 0.5565, 0.6002, 0.658], ["Al", 0.8923, 0.0437, 0.7531], ["Si", 0.3763, 0.3475, 0.9238], ["O", 0.2095, 0.5384, 0.6826], ["Al", 0.1946, 0.8233, 0.875], ["Si", 0.268, 0.0827, 0.5666], ["O", 0.3717, 0.3935, 0.4398], ["Si", 0.009, 0.1571, 0.8206], ["O", 0.5146, 0.6867, 0.8491], ["O", 0.6446, 0.1428, 0.9797], ["O", 0.8423, 0.3103, 0.6568], ["Al", 0.9947, 0.5257, 0.6102], ["O", 0.256, 0.9307, 0.7386], ["O", 0.5212, 0.7694, 0.659], ["Al", 0.3831, 0.7121, 0.817], ["O", 0.5314, 0.903, 0.5925], ["O", 0.1293, 0.6136, 0.9823], ["O", 0.0529, 0.0073, 0.4732], ["Al", 0.7921, 0.3325, 0.604], ["Al", 0.4435, 0.7573, 0.715], ["O", 0.1221, 0.6495, 0.6144], ["Al", 0.9385, 0.1931, 0.6753], ["O", 0.5, 0.1277, 0.7404], ["Al", 0.2648, 0.3343, 0.5323], ["O", 0.1503, 0.9998, 0.8931], ["O", 0.7492, 0.0024, 0.7417], ["Al", 0.8751, 0.824, 0.5571], ["O", 0.6754, 0.9961, 0.6567], ["O", 0.9075, 0.9252, 0.888], ["O", 0.8667, 0.1003, 0.9317], ["O", 0.4844, 0.3004, 0.9544], ["Si", 0.119, 0.6871, 0.5646], ["O", 0.503, 0.9027, 0.7294], ["O", 0.3268, 0.7683, 0.6086], ["O", 0.4981, 0.0149, 0.4884], ["O", 0.8401, 0.5292, 0.9602], ["Si", 0.7488, 0.5291, 0.7681], ["O", 0.4292, 0.4165, 0.8809], ["Al", 0.5408, 0.9243, 0.6506], ["O", 0.035, 0.9742, 0.7377], ["Al", 0.2722, 0.6488, 0.6462], ["O", 0.8229, 0.9179, 0.5998], ["O", 0.9374, 0.4867, 0.4685], ["O", 0.152, 0.4016, 0.5066], ["O", 0.0678, 0.7403, 0.8675], ["O", 0.9267, 0.4419, 0.8841], ["O", 0.0414, 0.4364, 0.7375], ["O", 0.3876, 0.4135, 0.5489], ["Al", 0.0721, 0.0313, 0.6297], ["O", 0.6338, 0.1243, 0.4365], ["O", 0.4023, 0.4029, 0.73], ["Al", 0.2822, 0.8935, 0.6434], ["O", 0.7398, 0.3284, 0.9266], ["O", 0.2237, 0.2251, 0.5724], ["O", 0.6349, 0.5192, 0.5328], ["Al", 0.7657, 0.9591, 0.9109], ["O", 0.3791, 0.2788, 0.8048], ["O", 0.1249, 0.1328, 0.9803], ["O", 0.3956, 0.6915, 0.7637], ["O", 0.521, 0.612, 0.7119], ["O", 0.316, 0.0063, 0.9567], ["O", 0.2931, 0.4393, 0.9503], ["Al", 0.7194, 0.5806, 0.5765], ["Al", 0.0374, 0.3559, 0.8589], ["O", 0.3016, 0.3102, 0.6527], ["O", 0.6505, 0.329, 0.5786], ["Al", 0.3872, 0.8775, 0.9318], ["O", 0.016, 0.1901, 0.8707], ["O", 0.7846, 0.6373, 0.7367], ["O", 0.9725, 0.771, 0.9509], ["O", 0.7847, 0.7033, 0.5533], ["Al", 0.3549, 0.6899, 0.5048], ["Al", 0.5453, 0.9966, 0.5497], ["O", 0.6522, 0.8628, 0.8851], ["O", 0.6643, 0.5401, 0.8723], ["O", 0.8376, 0.815, 0.6724], ["Al", 0.9377, 0.3408, 0.7571], ["O", 0.5564, 0.2661, 0.5115], ["Al", 0.6009, 0.0066, 0.7597], ["Al", 0.5238, 0.522, 0.8481], ["Al", 0.8045, 0.45, 0.6835], ["Si", 0.8055, 0.9391, 0.6505], ["O", 0.0748, 0.3978, 0.6128], ["O", 0.0806, 0.1801, 0.6512], ["O", 0.2845, 0.8174, 0.8316], ["O", 0.4023, 0.5491, 0.6459], ["O", 0.2778, 0.782, 0.9179], ["O", 0.6857, 0.7114, 0.469], ["Al", 0.3868, 0.0221, 0.7197], ["O", 0.0181, 0.5811, 0.5529], ["O", 0.7469, 0.9124, 0.9624], ["O", 0.677, 0.4974, 0.6606], ["Al", 0.337, 0.4354, 0.6798], ["Al", 0.8493, 0.0543, 0.5669], ["O", 0.787, 0.2554, 0.4884], ["O", 0.664, 0.0813, 0.8941], ["O", 0.3033, 0.785, 0.4667], ["Al", 0.0732, 0.5539, 0.7067], ["Al", 0.9477, 0.7723, 0.8967], ["O", 0.3927, 0.5241, 0.8133], ["O", 0.0432, 0.7132, 0.7177], ["O", 0.0433, 0.8106, 0.5545], ["Al", 0.0466, 0.507, 0.506], ["O", 0.3057, 0.2261, 0.49], ["O", 0.1132, 0.6174, 0.449], ["Al", 0.7278, 0.1796, 0.9301], ["O", 0.4635, 0.5844, 0.4755], ["Al", 0.9968, 0.0535, 0.9028], ["O", 0.42, 0.9874, 0.8903], ["Al", 0.1705, 0.0558, 0.7558], ["Al", 0.5632, 0.9888, 0.8641], ["Al", 0.8212, 0.5394, 0.8605], ["O", 0.9897, 0.3151, 0.9574], ["O", 0.2328, 0.6594, 0.5364], ["O", 0.8728, 0.8681, 0.4439], ["O", 0.6342, 0.6397, 0.985], ["O", 0.9089, 0.0434, 0.6581], ["Al", 0.3944, 0.2474, 0.7533], ["O", 0.9764, 0.3014, 0.8084], ["Al", 0.8867, 0.7004, 0.7023], ["Al", 0.2888, 0.0757, 0.906], ["O", 0.5907, 0.6344, 0.6029], ["Al", 0.1349, 0.8515, 0.7127], ["O", 0.3999, 0.9867, 0.6646], ["O", 0.1781, 0.4043, 0.8522], ["O", 0.4837, 0.7324, 0.5345], ["Al", 0.443, 0.1621, 0.5039], ["O", 0.2361, 0.0207, 0.6103], ["O", 0.4157, 0.0968, 0.5552], ["O", 0.9312, 0.1977, 0.7301], ["Al", 0.5387, 0.3947, 0.546], ["O", 0.9024, 0.0732, 0.8063], ["O", 0.498, 0.8169, 0.9613], ["O", 0.7954, 0.4096, 0.7386], ["O", 0.839, 0.4854, 0.5954], ["Al", 0.6577, 0.7101, 0.875], ["O", 0.307, 0.2301, 0.9063], ["O", 0.8391, 0.2138, 0.5717], ["O", 0.5719, 0.9894, 0.8118], ["Al", 0.874, 0.3979, 0.9352], ["Al", 0.5934, 0.6461, 0.504], ["O", 0.1246, 0.9062, 0.6601], ["O", 0.8365, 0.5205, 0.8074], ["Al", 0.7059, 0.226, 0.5342], ["O", 0.0138, 0.046, 0.5786], ["O", 0.6819, 0.0702, 0.5481], ["Al", 0.1747, 0.2861, 0.6249], ["Al", 0.0543, 0.9738, 0.5278], ["O", 0.609, 0.5164, 0.7843], ["O", 0.8204, 0.6913, 0.8775], ["Al", 0.322, 0.3882, 0.8357], ["Al", 0.4637, 0.5385, 0.7574], ["O", 0.1367, 0.1199, 0.8028], ["Al", 0.4828, 0.7494, 0.5924], ["O", 0.2791, 0.1508, 0.7317]]}, "structure_after_r2scan": {"lattice_angstrom": [[11.106, 0.0, 0.0], [0.0, 11.106, 0.0], [0.0, 0.0, 32.211]], "sites_fractional": [["Si", 0.9739, 0.9687, 0.4323], ["Ge", 0.2707, 0.2672, 0.4318], ["Si", 0.0158, 0.5295, 0.4271], ["Ge", 0.2251, 0.736, 0.4223], ["Si", 0.5349, 0.0156, 0.4345], ["Ge", 0.7414, 0.2415, 0.4357], ["Si", 0.4575, 0.4982, 0.4298], ["Ge", 0.7606, 0.7626, 0.4256], ["Si", 0.1144, 0.3718, 0.3909], ["Ge", 0.3845, 0.1195, 0.3916], ["Si", 0.1105, 0.8791, 0.3858], ["Ge", 0.3691, 0.6266, 0.3813], ["Si", 0.6184, 0.3846, 0.3954], ["Ge", 0.8808, 0.1263, 0.3918], ["Si", 0.6179, 0.8742, 0.3877], ["Ge", 0.8777, 0.6261, 0.3838], ["Si", 0.0009, 0.2465, 0.346], ["Ge", 0.2478, 0.0011, 0.3462], ["Si", 0.0018, 0.7505, 0.3422], ["Ge", 0.2402, 0.4915, 0.3437], ["Si", 0.5055, 0.2529, 0.3476], ["Ge", 0.7476, 0.004, 0.3461], ["Si", 0.5016, 0.7507, 0.3436], ["Ge", 0.7423, 0.4966, 0.3459], ["Si", 0.1223, 0.125, 0.3017], ["Ge", 0.3778, 0.375, 0.3017], ["Si", 0.1223, 0.625, 0.3017], ["Ge", 0.3778, 0.875, 0.3017], ["Si", 0.6223, 0.125, 0.3017], ["Ge", 0.8778, 0.375, 0.3017], ["Si", 0.6223, 0.625, 0.3017], ["Ge", 0.8778, 0.875, 0.3017], ["Si", 0.0027, 0.0, 0.2586], ["Ge", 0.2472, 0.25, 0.2586], ["Si", 0.0027, 0.5, 0.2586], ["Ge", 0.2472, 0.75, 0.2586], ["Si", 0.5027, 0.0, 0.2586], ["Ge", 0.7472, 0.25, 0.2586], ["Si", 0.5027, 0.5, 0.2586], ["Ge", 0.7472, 0.75, 0.2586], ["Si", 0.1223, 0.375, 0.2155], ["Ge", 0.3778, 0.125, 0.2155], ["Si", 0.1223, 0.875, 0.2155], ["Ge", 0.3778, 0.625, 0.2155], ["Si", 0.6223, 0.375, 0.2155], ["Ge", 0.8778, 0.125, 0.2155], ["Si", 0.6223, 0.875, 0.2155], ["Ge", 0.8778, 0.625, 0.2155], ["Si", 0.0027, 0.25, 0.1724], ["Ge", 0.2472, 0.0, 0.1724], ["Si", 0.0027, 0.75, 0.1724], ["Ge", 0.2472, 0.5, 0.1724], ["Si", 0.5027, 0.25, 0.1724], ["Ge", 0.7472, 0.0, 0.1724], ["Si", 0.5027, 0.75, 0.1724], ["Ge", 0.7472, 0.5, 0.1724], ["Si", 0.1223, 0.125, 0.1293], ["Ge", 0.3778, 0.375, 0.1293], ["Si", 0.1223, 0.625, 0.1293], ["Ge", 0.3778, 0.875, 0.1293], ["Si", 0.6223, 0.125, 0.1293], ["Ge", 0.8778, 0.375, 0.1293], ["Si", 0.6223, 0.625, 0.1293], ["Ge", 0.8778, 0.875, 0.1293], ["Si", 0.0025, 0.996, 0.0844], ["Ge", 0.2508, 0.2508, 0.0864], ["Si", 0.002, 0.4998, 0.0864], ["Ge", 0.2498, 0.7472, 0.0839], ["Si", 0.4974, 0.0027, 0.0879], ["Ge", 0.7507, 0.2478, 0.0846], ["Si", 0.5023, 0.498, 0.0846], ["Ge", 0.7512, 0.7508, 0.0882], ["Si", 0.1202, 0.3699, 0.044], ["Ge", 0.3868, 0.1323, 0.042], ["Si", 0.118, 0.8657, 0.0394], ["Ge", 0.3824, 0.6228, 0.039], ["Si", 0.6283, 0.3765, 0.0407], ["Ge", 0.8822, 0.1234, 0.0398], ["Si", 0.6144, 0.8708, 0.0493], ["Ge", 0.8879, 0.6362, 0.0446], ["Si", 0.0255, 0.2333, 0.9981], ["Ge", 0.2299, 0.0234, 0.0054], ["Si", 0.0261, 0.7166, 0.9934], ["Ge", 0.2334, 0.5018, 0.9994], ["Si", 0.5318, 0.2346, 0.9972], ["Ge", 0.729, 0.9969, 0.0056], ["Si", 0.5324, 0.7346, 0.0013], ["Ge", 0.7426, 0.5318, 0.0036], ["O", 0.2827, 0.7514, 0.6843], ["O", 0.9298, 0.5406, 0.6684], ["O", 0.2058, 0.9855, 0.5296], ["O", 0.8819, 0.9341, 0.5236], ["Al", 0.5499, 0.5869, 0.6557], ["Al", 0.8827, 0.0246, 0.751], ["Si", 0.3563, 0.3308, 0.9262], ["O", 0.206, 0.5226, 0.6808], ["Al", 0.1807, 0.7956, 0.8752], ["Si", 0.2637, 0.0652, 0.5648], ["O", 0.3618, 0.396, 0.4427], ["Si", 0.9985, 0.1411, 0.8178], ["O", 0.4939, 0.6713, 0.8537], ["O", 0.6361, 0.1359, 0.98], ["O", 0.8354, 0.2936, 0.6546], ["Al", 0.9901, 0.5092, 0.61], ["O", 0.2469, 0.9154, 0.7367], ["O", 0.517, 0.7566, 0.6572], ["Al", 0.3706, 0.688, 0.8166], ["O", 0.5259, 0.8919, 0.5904], ["O", 0.1221, 0.6097, 0.9843], ["O", 0.0457, 0.0081, 0.4729], ["Al", 0.7849, 0.3153, 0.6018], ["Al", 0.4355, 0.7414, 0.7141], ["O", 0.1199, 0.6323, 0.6124], ["Al", 0.9319, 0.1755, 0.6727], ["O", 0.4914, 0.1118, 0.7401], ["Al", 0.2551, 0.317, 0.5305], ["O", 0.1332, 0.9827, 0.8932], ["O", 0.7381, 0.9841, 0.7416], ["Al", 0.8708, 0.8062, 0.5548], ["O", 0.6704, 0.9798, 0.6553], ["O", 0.8908, 0.9064, 0.8872], ["O", 0.8525, 0.0871, 0.9287], ["O", 0.4691, 0.2886, 0.9556], ["Si", 0.1154, 0.6675, 0.562], ["O", 0.4925, 0.8859, 0.7298], ["O", 0.3231, 0.7539, 0.6072], ["O", 0.4936, 0.0016, 0.4857], ["O", 0.8296, 0.5168, 0.959], ["Si", 0.7451, 0.5143, 0.7653], ["O", 0.4083, 0.3991, 0.883], ["Al", 0.535, 0.911, 0.648], ["O", 0.0257, 0.9565, 0.7354], ["Al", 0.268, 0.6328, 0.6439], ["O", 0.8145, 0.9019, 0.5969], ["O", 0.9366, 0.4913, 0.4676], ["O", 0.127, 0.3685, 0.5088], ["O", 0.0512, 0.7168, 0.8698], ["O", 0.9119, 0.424, 0.8825], ["O", 0.0381, 0.4164, 0.7343], ["O", 0.3779, 0.3982, 0.5463], ["Al", 0.0668, 0.0142, 0.6274], ["O", 0.6378, 0.1156, 0.4391], ["O", 0.3956, 0.3865, 0.7287], ["Al", 0.2772, 0.8774, 0.6419], ["O", 0.7269, 0.3157, 0.9257], ["O", 0.2197, 0.2071, 0.571], ["O", 0.6266, 0.5073, 0.5307], ["Al", 0.7505, 0.9458, 0.9103], ["O", 0.3679, 0.262, 0.8039], ["O", 0.1226, 0.1301, 0.9836], ["O", 0.3927, 0.6727, 0.7636], ["O", 0.5095, 0.597, 0.7089], ["O", 0.3004, 0.9906, 0.9568], ["O", 0.2757, 0.4257, 0.9521], ["Al", 0.712, 0.5628, 0.5754], ["Al", 0.0222, 0.34, 0.8564], ["O", 0.2964, 0.294, 0.651], ["O", 0.6436, 0.3162, 0.5761], ["Al", 0.3733, 0.863, 0.9321], ["O", 0.0035, 0.1734, 0.868], ["O", 0.7843, 0.6226, 0.7343], ["O", 0.9617, 0.7629, 0.9525], ["O", 0.7809, 0.6849, 0.5533], ["Al", 0.3513, 0.6827, 0.503], ["Al", 0.5394, 0.98, 0.5458], ["O", 0.6375, 0.8476, 0.8849], ["O", 0.6485, 0.5233, 0.8707], ["O", 0.8338, 0.798, 0.6689], ["Al", 0.9327, 0.3225, 0.7537], ["O", 0.5482, 0.2521, 0.5096], ["Al", 0.59, 0.9894, 0.7597], ["Al", 0.4991, 0.5082, 0.8553], ["Al", 0.7989, 0.4341, 0.681], ["Si", 0.7995, 0.9225, 0.6474], ["O", 0.0692, 0.38, 0.6114], ["O", 0.0751, 0.1625, 0.6493], ["O", 0.2649, 0.7871, 0.8306], ["O", 0.3969, 0.5322, 0.6432], ["O", 0.2666, 0.7644, 0.9181], ["O", 0.6893, 0.7106, 0.4706], ["Al", 0.3792, 0.0062, 0.7188], ["O", 0.0125, 0.5603, 0.5533], ["O", 0.734, 0.9047, 0.9625], ["O", 0.6728, 0.4867, 0.6587], ["Al", 0.3328, 0.4194, 0.6777], ["Al", 0.8421, 0.0377, 0.5639], ["O", 0.7828, 0.2576, 0.4882], ["O", 0.6458, 0.067, 0.8941], ["O", 0.3023, 0.7836, 0.4667], ["Al", 0.0698, 0.5369, 0.7048], ["Al", 0.9318, 0.755, 0.8986], ["O", 0.3861, 0.5065, 0.8145], ["O", 0.0385, 0.6957, 0.715], ["O", 0.0378, 0.7902, 0.5522], ["Al", 0.0114, 0.4605, 0.512], ["O", 0.2983, 0.2142, 0.4873], ["O", 0.1227, 0.6202, 0.4427], ["Al", 0.7139, 0.1669, 0.9289], ["O", 0.463, 0.5821, 0.4734], ["Al", 0.9804, 0.0361, 0.8998], ["O", 0.4031, 0.9712, 0.8898], ["Al", 0.1602, 0.0403, 0.753], ["Al", 0.5472, 0.9728, 0.8641], ["Al", 0.8064, 0.5235, 0.8593], ["O", 0.9768, 0.3024, 0.958], ["O", 0.2319, 0.6435, 0.535], ["O", 0.8706, 0.8694, 0.4421], ["O", 0.6281, 0.6344, 0.9855], ["O", 0.9029, 0.0263, 0.6553], ["Al", 0.3853, 0.2316, 0.7523], ["O", 0.9644, 0.285, 0.8058], ["Al", 0.8831, 0.6846, 0.6992], ["Al", 0.2709, 0.0583, 0.9064], ["O", 0.5834, 0.6204, 0.6008], ["Al", 0.1279, 0.8346, 0.7106], ["O", 0.3944, 0.971, 0.6636], ["O", 0.164, 0.3865, 0.85], ["O", 0.4808, 0.7252, 0.533], ["Al", 0.4349, 0.148, 0.5009], ["O", 0.232, 0.0045, 0.6088], ["O", 0.4099, 0.0802, 0.5522], ["O", 0.9226, 0.1789, 0.7276], ["Al", 0.53, 0.3817, 0.5435], ["O", 0.8935, 0.0547, 0.8042], ["O", 0.4854, 0.8078, 0.9622], ["O", 0.794, 0.3949, 0.736], ["O", 0.8342, 0.4667, 0.5929], ["Al", 0.6431, 0.6945, 0.8755], ["O", 0.2889, 0.2132, 0.9085], ["O", 0.8317, 0.1972, 0.5695], ["O", 0.5595, 0.9737, 0.8118], ["Al", 0.862, 0.384, 0.9345], ["Al", 0.5921, 0.6393, 0.5027], ["O", 0.1192, 0.89, 0.6581], ["O", 0.8268, 0.5088, 0.8063], ["Al", 0.6979, 0.2126, 0.5319], ["O", 0.0074, 0.0293, 0.5766], ["O", 0.676, 0.0552, 0.5447], ["Al", 0.1698, 0.2686, 0.6232], ["Al", 0.0487, 0.9594, 0.5258], ["O", 0.6059, 0.4992, 0.7778], ["O", 0.8041, 0.6729, 0.8794], ["Al", 0.3089, 0.3702, 0.8347], ["Al", 0.4615, 0.5219, 0.7551], ["O", 0.1263, 0.1048, 0.8], ["Al", 0.4782, 0.7375, 0.5905], ["O", 0.2711, 0.135, 0.7302]]}, "definitions": "The barrier for holes is the channel's valence edge less the insulator's, and that for electrons is the insulator's conduction edge less the channel's. By our own rule, the glass's valence edge passes over one filled level for every 20 anions, which in oxides usually puts it 0.2 to 0.7 eV under the highest, and with nitrogen can put it further. Its conduction edge passes over up to as many empty levels that are spread over fewer than ten atoms.", "run_times": ["r²SCAN and HSE06 on the channel's crystal in our DFT code (8 atoms): 40 s on 16 vCPUs (AMD EPYC).", "melt, quench and vibrations of the glass with PET-MAD, 6 runs (125 atoms): 2,697 to 4,099 s each on 4 vCPUs (AMD EPYC).", "r²SCAN relaxation of the glass in our DFT code, 6 runs (125 atoms): 99 to 333 s each on 16 vCPUs (AMD EPYC, Intel Xeon).", "levels of the glass in our DFT code, once with HSE06 and twice with dielectric-dependent PBE0, 6 runs (125 atoms): 133 to 356 s each on 16 vCPUs (AMD EPYC, Intel Xeon).", "melt and quench of the insulator on the channel with PET-MAD, 10 runs (247 atoms): 710 to 1,237 s each on 16 vCPUs (AMD EPYC, Intel Xeon).", "r²SCAN relaxation of the stack in our DFT code, 10 runs (247 atoms): 106 to 240 s each on 16 vCPUs (AMD EPYC)."]}